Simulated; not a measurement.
{"formula": "C9H10ClFO2S", "space_group": "P-1", "property": "refractive index and optical absorption", "method": {"name": "r²SCAN+rVV10 by independent particles, moved to HSE06's gap, without excitons, local fields, phonons or spin–orbit coupling", "program": "dft", "known_error": "In our tests on three crystals of molecules or rare-gas atoms the refractive index was 6 to 9% too high, partly because their relaxed cells are denser than the measured ones."}, "notes": ["Local fields, which are strong in a molecule or a molecular ion, would lower the index most along its bonds, and can halve the birefringence, though they hardly changed a carbonate's.", "The onsets rest on HSE06's gap, which is too narrow in such crystals, and leave out excitons, which lower a real edge and so take back much of that error, or reverse it. In our two tests, that gap lay 0.3 and 0.4 eV above the measured edge of absorption.", "Coordinates of k are in the reciprocal axes of the conventional cell.", "The remaining notes are on the crystal's structure and ground state.", "In a crystal of molecules, the gap in r²SCAN+rVV10 was typically 35 to 45% narrower than by G₀W₀ in our tests."], "values": {"refractive_index_at_long_wavelengths": 1.73, "electronic_permittivity": 2.98, "refractive_index_at_589_nm": 1.76, "refractive_index_at_589_nm_by_polarisation": {"at 55° from a": 1.58, "at 42° from b": 1.78, "at 29° from c": 1.9}, "birefringence_at_long_wavelengths": 0.282, "birefringence_at_589_nm": 0.312, "abbe_number": 31, "onset_of_direct_absorption_at_1_per_μm_eV": 4.97, "onset_above_band_gap_eV": 0.06, "onset_of_direct_absorption_at_10_per_μm_eV": 5.1, "direct_absorption_at_589_nm_per_μm": 0, "efficiency_of_an_ideal_solar_cell_0.5_μm_thick_by_direct_absorption_percent": 0.0}, "structure": {"cell": {"a": 5.638, "b": 7.609, "c": 11.733, "alpha": 74.09, "beta": 87.01, "gamma": 88.74}, "sites": [["C", "2i", 0.068, 0.187, 0.0837], ["C", "2i", 0.1067, 0.5564, 0.801], ["C", "2i", 0.1078, 0.3545, 0.2277], ["C", "2i", 0.146, 0.7221, 0.9443], ["C", "2i", 0.197, 0.2272, 0.1707], ["C", "2i", 0.2083, 0.22, 0.4592], ["C", "2i", 0.2366, 0.5952, 0.8884], ["C", "2i", 0.2435, 0.103, 0.6765], ["C", "2i", 0.3399, 0.2403, 0.5647], ["H", "2i", 0.0153, 0.2229, 0.4736], ["H", "2i", 0.0543, 0.1238, 0.6924], ["H", "2i", 0.1338, 0.0894, 0.0374], ["H", "2i", 0.1697, 0.4553, 0.7571], ["H", "2i", 0.2667, 0.0957, 0.4355], ["H", "2i", 0.28, 0.9628, 0.6733], ["H", "2i", 0.3058, 0.3781, 0.575], ["H", "2i", 0.3657, 0.1587, 0.1931], ["H", "2i", 0.3254, 0.715, 0.4169], ["H", "2i", 0.4034, 0.5256, 0.9137], ["O", "2i", 0.1566, 0.5752, 0.3633], ["O", "2i", 0.4152, 0.7871, 0.4579], ["S", "2i", 0.2815, 0.415, 0.3337], ["Cl", "2i", 0.388, 0.1334, 0.8032], ["F", "2i", 0.2701, 0.7572, 0.0306]], "relaxed_in": "r²SCAN+rVV10", "starting_structure": "a measured one from the Crystallography Open Database"}, "ground_state": {"method": "r²SCAN+rVV10", "program": "dft", "energy_above_hull_meV_per_atom": 240, "magnetic_order": "none"}, "notes_on_the_results": {"notes": ["Every transition is moved up by 0.95 eV, which makes the least direct gap 4.97 eV, as in HSE06. The band gap in HSE06 is 4.91 eV, and without phonons nothing is absorbed between the two.", "The transition across r²SCAN+rVV10's least direct gap, at the zone-boundary point k = (0.5, 0, 0.5), is weak: its Kane energy 2|p|²/m is 0.40 eV, as a mean over polarisations. That is summed over the 2 transitions within about 0.03 eV of the lowest. The first transition at that point whose mean Kane energy is 1 eV or more lies 0.20 eV higher.", "Some polarisation reaches 1 per μm at 4.97 eV, and at 5.21 eV all of them do, a spread of 0.24 eV. The first polarisation lies at 27° from c and the last at 43° from b, 83° apart.", "Up to 12 eV, the mean ε₂, smoothed by 0.1 eV, has 5 peaks, of which the lowest in energy and the most prominent are 3.2 at 5.3 eV, 3.8 at 6.2 eV, 2.2 at 9.8 eV and 3.1 at 10.9 eV.", "The remaining notes are on the crystal's structure and ground state.", "Its volume ends 7% smaller than in the measured structure from which it began. The calculation leaves out thermal and zero-point expansion."]}, "run_times": {"this_property": ["HSE06 single point with band energies (48 atoms, 18 k-points, bands at 8 k-points): 29 s on 16 vCPUs (AMD EPYC).", "r²SCAN+rVV10 single point with independent-particle optics (48 atoms, 36 k-points, 18-point k-mesh for the optics, 195 bands, k·p interpolation between the k-points): 30 s on 16 vCPUs (AMD EPYC).", "r²SCAN+rVV10 single point with independent-particle optics (48 atoms, 36 k-points, 1 k-point for the optics, 73 empty bands): 22 s on 16 vCPUs (AMD EPYC).", "Together these used 22 vCPU-minutes."]}}